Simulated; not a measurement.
{"step": "Si–H–Si → Si–Si + H on a nearby anion, in a cell of charge +1", "site": "a vacancy of O", "place": "0.1 Å into the amorphous SiO₂ from interface 1, Si(001) under SiO₂", "stack": "SiO₂ on Si(001) (model 3)", "series": ["the reactions of one O vacancy (at O203, a vacancy of O) in a stack of SiO₂ on Si(001) (model 3), by the reagent", "the step Si–H–Si → Si–Si + H on a nearby anion, in a cell of charge +1, at the O vacancy of amorphous SiO₂ in a stack of SiO₂ on Si(001) (model 3), by its depth at interface 1, Si(001) under SiO₂", "Si–H–Si → Si–Si + H on a nearby anion, in a cell of charge +1, at the vacancy that O203 leaves in a stack of SiO₂ on Si(001) (model 3), and in stacks of the same bonding, by the channel's share of Ge"], "model": "The clean cell has 208 atoms and is 10.9 × 10.9 Å in the plane. It repeats 18 Å of Si and 12 Å of amorphous SiO₂, with no vacuum. In the plane the Si has r²SCAN's lattice constant (a = 5.444 Å). The film is one small, fully bonded network of about 2.2 g/cm³, which stands in for the glass. The channel's atoms with one, two and three bonds to O number 2, 5 and 2 at interface 1, and 2, 5 and 0 at interface 2. The cell is one of 48 networks that were annealed by switching bonds under a model of springs, with six H atoms on chosen sorts of site. The learned potential PET-MAD relaxed the lowest, and r²SCAN chose among eight for a low energy, a clean gap, a small field in the channel and a usual density. The cell was aged until 47 anneals and pushes with PET-MAD proposed nothing that r²SCAN put 0.01 eV lower. r²SCAN then relaxed its atoms and its period. A real interface has many local structures, and this is only one. The disorder of so small a cell leaves a built-in field of about 0.5 V/nm in the film, in HSE06, which shifts its levels with depth.", "method": "Plane-wave PAW DFT in our DFT code, with waves that fade out about a cutoff of 510 eV and end at 561, the one k-point (¼, ¼, ¼) and 0.01 eV of Gaussian smearing. A model of springs sketched routes for this step, with its possible partners and the sides from which they meet. A learned potential followed those, and proposed 4 routes. The meta-GGA r²SCAN took a single point at each one's top, and relaxed the ends of the lowest 3, with all atoms free in a fixed lattice. It ran a climbing-image nudged elastic band of five inner images on 1 of them. The screened hybrid HSE06 then relaxed that route's ends and band again. The values in the double range-separated hybrid HISS are single points on HSE06's structures. A charge's periodic images are removed by this study's own solution of Komsa and Pasquarello's model for layered dielectrics. A band edge is the bulk's in the same functional, lined up by the potential in its layer. Every functional's start, top and end were solved with a search for lower electronic states. This is one step at one site of one model, and another mechanism can be lower. The energies have no vibrations, tunnelling or temperature.", "known_errors": "Against 10 measured activation energies of H₂'s reaction with dangling bonds and of the H's loss, with zero-point terms, HSE06 was 0.35 eV off on average (16% of their size). That missed our marks, but beat predicting no change between like cases. The others' mean misses were: HISS 0.36 eV (17%), r²SCAN 0.39 eV (18%). At the Si and Ge of a channel, its barriers counted from H₂ in the gas were on average 0.33 eV too low (21%), and its energies to free an H atom 0.48 eV too high (18%). Some of the measured barriers count from H₂ dissolved in the oxide, which could move that first error by 0.1 eV (6%) either way. Those are all in Si, SiGe, SiC or SiO₂, and no other material's, passivant's or step's energy was checked. In 162 cases drawn at random, a wider search from another seed found a top over 0.1 eV lower in r²SCAN for 11, by up to 1.05 eV (65% of its barrier). In 124 cases, VASP's r²SCAN barrier on the same structures differed by 0.01 eV on average (0.9%).", "notes": ["In HSE06 the path passes a well of at least 0.69 eV, so it is more than one step, and only one of its tops was climbed.", "In r²SCAN the path passes a well of at least 0.77 eV, so it is more than one step, and only one of its tops was climbed."], "conventions": "The reaction energy is the end's less the start's. Each is this route's own local minimum, with the reactants or the products side by side, and their lowest form can lie well under it. Atoms keep their numbers in the clean stack, but for added ones and the site's own H, which follow those, and z runs across the layers. Each near atom is given in one periodic image, so a bond may cross the cell's edge. An IAO charge is an atom's charge in our DFT code's intrinsic atomic orbitals. This thin cell's gap is wider than the bulk's, so it can hold a carrier on atoms that it would leave in a thick layer.", "bonds_in_HSE06": {"broken": ["Si98–H209", "Si123–H209"], "formed": ["Si98–Si123", "O152–H209"]}, "barrier_eV": {"HSE06": 1.86, "HISS": 2.09, "r²SCAN": 1.87}, "reverse_barrier_eV": {"HSE06": 1.18, "HISS": 1.31, "r²SCAN": 1.07}, "reaction_energy_eV": {"HSE06": 0.68, "HISS": 0.78, "r²SCAN": 0.8}, "agreement_of_the_functionals": {"spread_of_the_barrier": "0.23 eV, or 12% of HSE06's barrier", "all_give_the_reaction_energy_one_sign": true}, "paths": {"HSE06": {"distance_along_it_angstrom": [0.0, 1.37, 2.38, 3.8, 5.15, 6.45, 7.81], "uncorrected_energy_eV": [0.0, 1.39, 1.03, 0.7, 1.85, 1.02, 0.65], "lengths_angstrom": {"Si98–Si123": [3.35, 2.83, 2.48, 2.47, 2.43, 2.44, 2.45], "Si98–H209": [1.79, 1.57, 1.59, 2.62, 2.71, 3.3, 4.23], "Si123–H209": [1.57, 1.87, 2.65, 3.23, 2.42, 2.22, 2.37], "O152–H209": [2.57, 2.3, 2.75, 2.8, 1.37, 0.98, 0.99]}}, "r²SCAN": {"distance_along_it_angstrom": [0.0, 1.5, 2.38, 3.84, 5.39, 6.57, 7.98], "uncorrected_energy_eV": [0.0, 1.45, 1.02, 0.68, 1.86, 1.15, 0.76], "lengths_angstrom": {"Si98–Si123": [3.34, 2.73, 2.48, 2.46, 2.43, 2.43, 2.45], "Si98–H209": [1.78, 1.56, 1.59, 2.63, 2.75, 3.26, 4.23], "Si123–H209": [1.58, 2.0, 2.64, 3.34, 2.42, 2.23, 2.38], "O152–H209": [2.58, 2.34, 2.75, 2.95, 1.36, 0.98, 0.99]}}}, "hydrogen's_vibrations_in_r²SCAN": {"moving_atoms_with_all_others_held": ["H209"], "harmonic_modes_per_cm": {"start": [748, 810, 1770], "top": ["1200i", 783, 938], "end": [450, 1103, 3088]}, "zero_point_energy_to_add_eV": {"barrier": {"H": -0.1, "D": -0.07}, "reverse_barrier": {"H": -0.181, "D": -0.128}, "reaction_energy": {"H": 0.081, "D": 0.058}}}, "rates": {"about": "Estimates as (kT/h) exp(−barrier/kT), with any zero-point term above, and with no entropy or tunnelling. They are for atoms that already lie as at that end, so the supply of a reactant isn't in them. A barrier under 0.15 eV has none, nor has a path with no top between its ends, or an end that is held or that lies over a dip. The isotope ratio is from the harmonic partition functions of the modes above. An error of 0.1 eV is a factor of 18 at 125 °C, and of 6 at 400 °C.", "forward at 125 °C": {"log10_per_second": {"HSE06": -9.4, "HISS": -12.3, "r²SCAN": -9.5}, "spread_in_decades": 2.9, "rate_over_that_with_D_for_every_moving_H": 2.4}, "forward at 400 °C": {"log10_per_second": {"HSE06": 0.0, "HISS": -1.8, "r²SCAN": -0.1}, "spread_in_decades": 1.8, "rate_over_that_with_D_for_every_moving_H": 1.8}, "reverse at 125 °C": {"log10_per_second": {"HSE06": 0.3, "HISS": -1.4, "r²SCAN": 1.7}, "spread_in_decades": 3.1, "rate_over_that_with_D_for_every_moving_H": 5.0}, "reverse at 400 °C": {"log10_per_second": {"HSE06": 5.7, "HISS": 4.7, "r²SCAN": 6.5}, "spread_in_decades": 1.8, "rate_over_that_with_D_for_every_moving_H": 2.6}}, "electrons_in_HSE06": {"gap of Si, eV": 1.13, "start": {"iao_charges": {"H209": -0.24, "Si123": 1.71, "Si98": 0.8, "O152": -0.9}, "localised orbitals over the valence edge of Si": [{"eV": 1.15, "spin": "both", "filling": 0.0, "largest_shares": {"Si98": 0.15, "H209": 0.08, "Si95": 0.05, "Si90": 0.05}}]}, "top": {"iao_charges": {"H209": 0.23, "Si123": 1.42, "Si98": 0.48, "O152": -0.83}}, "end": {"iao_charges": {"H209": 0.41, "Si123": 1.38, "Si98": 0.51, "O152": -0.74}}}, "ends_in_HSE06": {"start": [{"atom": "H209", "bonds_angstrom": {"Si123": 1.575, "Si98": 1.791}, "bond_angles_degrees": [168.4]}, {"atom": "Si123", "bonds_angstrom": {"H209": 1.575, "O188": 1.58, "O171": 1.596, "O152": 1.604}, "bond_angles_degrees": [100.6, 105.0, 108.1, 113.2, 113.3, 115.0]}, {"atom": "Si98", "bonds_angstrom": {"O208": 1.625, "H209": 1.791, "Si95": 2.249, "Si90": 2.304}, "bond_angles_degrees": [94.4, 104.0, 106.2, 106.2, 116.5, 126.2]}, {"atom": "O152", "bonds_angstrom": {"Si123": 1.604, "Si125": 1.661}, "bond_angles_degrees": [148.9]}], "end": [{"atom": "H209", "bonds_angstrom": {"O152": 0.986}}, {"atom": "Si123", "bonds_angstrom": {"O188": 1.596, "O171": 1.621, "O152": 1.841, "Si98": 2.449}, "bond_angles_degrees": [97.8, 101.6, 110.7, 113.5, 115.1, 115.9]}, {"atom": "Si98", "bonds_angstrom": {"O208": 1.671, "Si95": 2.274, "Si90": 2.328, "Si123": 2.449}, "bond_angles_degrees": [100.5, 101.0, 110.8, 110.9, 114.6, 119.6]}, {"atom": "O152", "bonds_angstrom": {"H209": 0.986, "Si125": 1.811, "Si123": 1.841}, "bond_angles_degrees": [110.2, 110.3, 138.3]}]}, "near_atoms_in_HSE06_angstrom": {"start": {"H209": [-1.59, -1.54, 0.47], "O152": [0.73, -1.01, 1.44], "Si103": [0.16, 1.66, -0.16], "Si95": [-0.91, 0.28, -1.79], "Si125": [1.21, 0.55, 1.71], "Si123": [-0.45, -2.1, 1.4], "Si98": [-2.61, -0.82, -0.81], "H109": [2.92, -1.45, 0.71], "O191": [2.79, 0.94, 1.53], "Si85": [0.23, -1.37, -3.1], "O171": [-0.05, -3.51, 0.77], "O201": [0.94, 0.81, 3.29], "O188": [-1.23, -2.23, 2.77], "O208": [-3.72, 0.09, -0.05], "Si94": [1.64, -2.84, -1.9], "Si102": [3.35, -1.85, -0.64], "Si84": [-2.48, 1.38, -3.22], "Si101": [0.51, -4.37, -0.53], "Si90": [-3.76, -2.62, -1.69], "Si137": [0.24, 0.62, 4.75], "Si99": [-4.98, 1.06, -0.55], "Si127": [-2.16, -3.15, 3.74], "O108": [-4.42, -2.89, -0.17], "O157": [-3.66, -2.64, 3.64], "O173": [2.49, -4.36, 3.06], "O172": [-2.09, -4.68, 3.22], "Si81": [-5.2, -1.46, -3.21]}, "top, those over 0.1 Å from the start": {"H209": [0.0, 0.0, 0.0], "O152": [0.37, -0.76, 1.08], "Si103": [0.18, 1.8, -0.21], "Si95": [-0.98, 0.14, -1.74], "Si125": [1.18, 0.66, 1.67], "Si123": [-0.87, -1.96, 1.12], "Si98": [-2.48, -1.01, -0.44], "H109": [2.81, -1.47, 0.71], "O171": [-0.21, -3.36, 0.62], "O188": [-1.33, -2.12, 2.64], "O208": [-3.67, 0.03, 0.1], "Si90": [-3.7, -2.58, -1.62], "Si99": [-4.9, 0.97, -0.47], "Si127": [-2.17, -3.1, 3.65], "O172": [-2.07, -4.63, 3.13]}, "end, those over 0.1 Å from the start": {"H209": [1.46, -1.57, 1.09], "O152": [0.67, -1.04, 1.36], "Si125": [1.17, 0.68, 1.66], "Si123": [-0.88, -2.0, 1.11], "Si98": [-2.43, -0.95, -0.47], "O171": [-0.2, -3.39, 0.63], "O188": [-1.41, -2.12, 2.61], "O208": [-3.65, 0.04, 0.11], "Si90": [-3.67, -2.57, -1.6], "Si99": [-4.88, 0.98, -0.46], "Si127": [-2.21, -3.1, 3.65], "O172": [-2.09, -4.63, 3.12]}}, "run_times": ["r²SCAN relaxation in our DFT code (208 atoms): 37 s on 16 vCPUs (AMD EPYC).", "r²SCAN single point with a search for lower states in our DFT code (208 atoms): 67 s on 16 vCPUs (AMD EPYC).", "sketches of the reaction's routes from a model of springs: 5 s on 2 vCPUs (AMD EPYC).", "searches for saddles and their ends with a learned potential, and not DFT (208 atoms): 30 s on one shared H100.", "r²SCAN single point in our DFT code, 4 runs (208 atoms): 22 to 37 s each on 16 vCPUs (AMD EPYC).", "r²SCAN relaxation of a reaction's end in our DFT code, 6 runs (208 atoms): 67 to 101 s each on 16 vCPUs (Intel Xeon).", "r²SCAN elastic band in our DFT code (208 atoms): 1,067 s on 16 vCPUs (Intel Xeon).", "r²SCAN single point with a search for lower states in our DFT code, 3 runs (208 atoms): 10 s each on one H100.", "HSE06 relaxation in our DFT code (208 atoms): 17 s on one H200.", "HSE06 single point with a search for lower states in our DFT code (208 atoms): 27 s on one H200.", "HSE06 relaxation of a reaction's end in our DFT code, 2 runs (208 atoms): 13 s each on one H100.", "HSE06 elastic band in our DFT code (208 atoms): 91 s on one H100.", "HSE06 single point with a search for lower states in our DFT code, 3 runs (208 atoms): 26 to 27 s each on one H100.", "HISS single point with a search for lower states in our DFT code, 3 runs (208 atoms): 41 to 42 s each on one H100.", "HISS single point with a search for lower states in our DFT code (208 atoms): 50 s on one H200.", "r²SCAN displacements of hydrogen in our DFT code, 3 runs (208 atoms): 166 to 180 s each on 16 vCPUs (AMD EPYC 9755, Intel Xeon 6975P-C)."]}